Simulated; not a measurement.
{"material": "amorphous Dy₀.₆Si₀.₄O₁.₇ on SiGe₃", "family": "amorphous insulators on silicon, germanium and other cubic channels", "design": {"channel": "SiGe3", "host": "Dy", "guest": "Si", "share": 0.4, "nitrogen": 0}, "what": "one periodic stack of amorphous Dy₀.₆Si₀.₄O₁.₇ and SiGe₃(001), with two interfaces", "formula": "Dy28Ge64O96Si43", "method": "A stack is periodic, with two abrupt interfaces on SiGe₃(001), and has no native oxide, interlayer, hydrogen or fixed charge. The insulator has just enough extra anions to take the electrons of the faces' cut bonds. The channel is an unstrained, ordered cell of eight atoms, and not a random alloy. The insulator was melted and quenched between the faces by the learned potential PET-MAD, with every mass set to 25 u, under restraints that keep the channel whole, its back bonds free of anions, the anions apart and the film unpolarised. Then r²SCAN relaxed it for up to about eight steps at one k-point, with the channel's inner planes held, and lined up the two sides by the potentials at their atoms. The insulator's edges are medians over 6 cells of the glass alone, which PET-MAD quenched and r²SCAN relaxed. They are from PBE0 with 1/ε∞ of exact exchange, in one snapshot of PET-MAD's zero-point and 300 K vibrations. The channel's edges are HSE06's at r²SCAN's lattice, with the valence edge raised as spin–orbit coupling raises r²SCAN's. The code is our DFT code, but for the channel's lattice and spin–orbit shift and the glass's ε∞, which are VASP's.", "check_against_measurements": {"summary": "This method failed its check, against internal photoemission from one group on 12 channels and photoemission from seven groups on silicon. Between channels, a change in the insulator's conduction edge over the channel's valence edge was 0.68 eV off (root mean square), where 0.5 was allowed and predicting no change gives 0.70. A change of insulator was 0.69 eV off for electrons, against 0.64, and 0.87 for holes, against 0.92. Without silica, both were about twice as far off as predicting no change. Against internal photoemission, the conduction edges of insulators other than silica lay 0.5 eV too low on silicon, on average, and 0.5 eV too high on germanium. Barriers for holes were 0.7 eV too high on average, and Al₂O₃'s and HfO₂'s on silicon 0.9 to 2.3 eV too high. Nine of the alloy channels weren't compared, SiGe among them. The channel's gap, which the barrier for electrons subtracts, is unchecked, as are the density, the permittivity and the bonds.", "properties": {}}, "known_limit": "Where our DFT code holds a lanthanide's 4f shell in the core, it uses pslibrary's PAW files with an added f projector. That projector was set by agreement with VASP, so a repeat in VASP isn't wholly independent.", "caveats": ["The potential feels no long-range field, and it sets where the ions near the interface end up, and so the interface's dipole. Melting eight pairs again in r²SCAN moved their mean barriers by up to 0.7 eV, and the standard errors leave that out.", "A stack has a gap if r²SCAN gives it over 0.3 eV at its one k-point. The others are averaged in, and the mean is unsound if they are the majority.", "The learned potential treated Dy as Y. DFT has Dy with its 4f shell in the core, so the edges leave out any 4f levels.", "By our own rule, a cell is partly crystallised if its cations' strongest Bragg peak is over half a perfect crystal's. Glassy ones have 0.15 to 0.4 of it, and some lie between.", "The hybrid's gaps of these glasses can miss those of real films by about 2 eV either way. Silica's is 9.9 eV against a measured 8.9 (Afanas'ev and Stesmans, 2000)."], "this_stack": {"electron_barrier_ev": 2.265, "hole_barrier_ev": 3.84, "r2scan_gap_at_one_k_point_ev": 1.184}, "mean_of_all_stacks": {"electron_barrier_ev": 2.967, "hole_barrier_ev": 3.135, "percent_with_a_gap": 60.0}, "partly_crystallised": false, "strongest_bragg_peak_of_the_cations": 0.212, "mean_atom_of_the_channel_faces": {"bonds_to_insulator_anions": 2.125, "bonds_to_insulator_cations": 0.0, "bonds_along_the_face": 0.0, "share_with_under_four_bonds": 0.0}, "largest_force_left_ev_angstrom": 0.124, "quench_ps": 13.8, "structure_from_learned_potential": {"lattice_angstrom": [[11.229, 0.0, 0.0], [0.0, 11.229, 0.0], [0.0, 0.0, 32.168]], "sites_fractional": [["Ge", 0.0306, 0.9903, 0.4443], ["Ge", 0.2147, 0.2286, 0.4384], ["Ge", 0.0171, 0.5278, 0.4374], ["Ge", 0.245, 0.7211, 0.4357], ["Ge", 0.4918, 0.0228, 0.4347], ["Ge", 0.7183, 0.2229, 0.4256], ["Ge", 0.5309, 0.5054, 0.4281], ["Ge", 0.7141, 0.7372, 0.4367], ["Ge", 0.3535, 0.1262, 0.3901], ["Ge", 0.3726, 0.6087, 0.39], ["Ge", 0.8747, 0.096, 0.3965], ["Ge", 0.8704, 0.6321, 0.3944], ["Si", 0.1174, 0.3768, 0.3948], ["Si", 0.1366, 0.8699, 0.3937], ["Si", 0.6373, 0.3762, 0.3835], ["Si", 0.61, 0.8781, 0.3932], ["Si", 0.2449, 0.9942, 0.348], ["Si", 0.2433, 0.4893, 0.3492], ["Si", 0.7436, 0.991, 0.3501], ["Si", 0.7581, 0.5064, 0.3475], ["Ge", 0.9929, 0.2441, 0.3528], ["Ge", 0.0007, 0.7551, 0.3509], ["Ge", 0.4945, 0.2498, 0.3487], ["Ge", 0.494, 0.7479, 0.3497], ["Ge", 0.1264, 0.1236, 0.3054], ["Ge", 0.3736, 0.3764, 0.3054], ["Ge", 0.1264, 0.6236, 0.3054], ["Ge", 0.3736, 0.8764, 0.3054], ["Ge", 0.6264, 0.1236, 0.3054], ["Ge", 0.8736, 0.3764, 0.3054], ["Ge", 0.6264, 0.6236, 0.3054], ["Ge", 0.8736, 0.8764, 0.3054], ["Ge", 0.0014, 0.9986, 0.2608], ["Ge", 0.2486, 0.2514, 0.2608], ["Ge", 0.0014, 0.4986, 0.2608], ["Ge", 0.2486, 0.7514, 0.2608], ["Ge", 0.5014, 0.9986, 0.2608], ["Ge", 0.7486, 0.2514, 0.2608], ["Ge", 0.5014, 0.4986, 0.2608], ["Ge", 0.7486, 0.7514, 0.2608], ["Ge", 0.3736, 0.1236, 0.2172], ["Ge", 0.3736, 0.6236, 0.2172], ["Ge", 0.8736, 0.1236, 0.2172], ["Ge", 0.8736, 0.6236, 0.2172], ["Si", 0.1264, 0.3764, 0.2172], ["Si", 0.1264, 0.8764, 0.2172], ["Si", 0.6264, 0.3764, 0.2172], ["Si", 0.6264, 0.8764, 0.2172], ["Si", 0.2486, 0.9986, 0.1745], ["Si", 0.2486, 0.4986, 0.1745], ["Si", 0.7486, 0.9986, 0.1745], ["Si", 0.7486, 0.4986, 0.1745], ["Ge", 0.0014, 0.2514, 0.1745], ["Ge", 0.0014, 0.7514, 0.1745], ["Ge", 0.5014, 0.2514, 0.1745], ["Ge", 0.5014, 0.7514, 0.1745], ["Ge", 0.1264, 0.1236, 0.1309], ["Ge", 0.3736, 0.3764, 0.1309], ["Ge", 0.1264, 0.6236, 0.1309], ["Ge", 0.3736, 0.8764, 0.1309], ["Ge", 0.6264, 0.1236, 0.1309], ["Ge", 0.8736, 0.3764, 0.1309], ["Ge", 0.6264, 0.6236, 0.1309], ["Ge", 0.8736, 0.8764, 0.1309], ["Ge", 0.9964, 0.0017, 0.0873], ["Ge", 0.2532, 0.2499, 0.0842], ["Ge", 0.0032, 0.5033, 0.083], ["Ge", 0.2503, 0.7509, 0.0854], ["Ge", 0.507, 0.9939, 0.0849], ["Ge", 0.7555, 0.2423, 0.0861], ["Ge", 0.5051, 0.4993, 0.0873], ["Ge", 0.7477, 0.7502, 0.0842], ["Ge", 0.3714, 0.1096, 0.0409], ["Ge", 0.3956, 0.6392, 0.0435], ["Ge", 0.877, 0.1175, 0.038], ["Ge", 0.8643, 0.6178, 0.0375], ["Si", 0.1457, 0.3918, 0.0397], ["Si", 0.1172, 0.8773, 0.0458], ["Si", 0.6294, 0.3683, 0.047], ["Si", 0.6467, 0.8907, 0.0402], ["Si", 0.2091, 0.0159, 0.002], ["Si", 0.3136, 0.4898, 0.0013], ["Si", 0.8071, 0.9845, 0.9801], ["Si", 0.7578, 0.4586, 0.9991], ["Ge", 0.0142, 0.2627, 0.0004], ["Ge", 0.9964, 0.7565, 0.999], ["Ge", 0.5016, 0.249, 0.0032], ["Ge", 0.5151, 0.7736, 0.9948], ["Si", 0.3368, 0.3621, 0.8615], ["O", 0.9753, 0.5717, 0.8228], ["O", 0.5582, 0.1944, 0.9568], ["O", 0.8432, 0.861, 0.5579], ["O", 0.67, 0.4181, 0.7836], ["Si", 0.316, 0.6336, 0.6005], ["O", 0.8082, 0.4253, 0.8567], ["O", 0.4412, 0.388, 0.5509], ["Dy", 0.3768, 0.7852, 0.762], ["O", 0.8107, 0.6661, 0.8727], ["Dy", 0.7097, 0.8217, 0.6087], ["O", 0.0276, 0.0361, 0.8876], ["Dy", 0.5093, 0.5072, 0.9347], ["O", 0.5955, 0.6773, 0.9589], ["O", 0.6808, 0.5226, 0.5581], ["O", 0.4378, 0.8579, 0.8222], ["O", 0.9167, 0.048, 0.6802], ["O", 0.2792, 0.4744, 0.8325], ["O", 0.6366, 0.2002, 0.543], ["O", 0.5805, 0.156, 0.4433], ["Dy", 0.607, 0.1996, 0.6089], ["Si", 0.0453, 0.1472, 0.7901], ["Dy", 0.4137, 0.8611, 0.5262], ["Dy", 0.8445, 0.3399, 0.9198], ["O", 0.4103, 0.678, 0.5653], ["O", 0.2264, 0.7256, 0.623], ["O", 0.0114, 0.8648, 0.8268], ["O", 0.9347, 0.4855, 0.48], ["O", 0.4456, 0.0211, 0.4872], ["O", 0.8211, 0.1722, 0.6157], ["O", 0.8703, 0.3698, 0.9902], ["O", 0.2162, 0.9021, 0.8692], ["O", 0.9531, 0.5044, 0.9056], ["O", 0.9091, 0.1014, 0.7977], ["O", 0.2279, 0.5289, 0.5783], ["Si", 0.6398, 0.03, 0.6845], ["O", 0.1999, 0.959, 0.9558], ["O", 0.0377, 0.2884, 0.8054], ["Dy", 0.5197, 0.0264, 0.9224], ["O", 0.6204, 0.8755, 0.544], ["Si", 0.7502, 0.9022, 0.5216], ["O", 0.5736, 0.8252, 0.8881], ["O", 0.5109, 0.0472, 0.7054], ["O", 0.9437, 0.8502, 0.7277], ["O", 0.1414, 0.0693, 0.8204], ["O", 0.281, 0.0661, 0.6809], ["Dy", 0.8283, 0.2872, 0.8078], ["O", 0.4187, 0.8514, 0.9595], ["O", 0.459, 0.4239, 0.7323], ["O", 0.3451, 0.0918, 0.9006], ["O", 0.4595, 0.4138, 0.8803], ["Si", 0.6571, 0.7207, 0.782], ["O", 0.5795, 0.6754, 0.8221], ["O", 0.6848, 0.9547, 0.9549], ["O", 0.2136, 0.3876, 0.7309], ["O", 0.8827, 0.8554, 0.972], ["O", 0.7066, 0.1643, 0.6833], ["Si", 0.5006, 0.7621, 0.8521], ["O", 0.6697, 0.1799, 0.7911], ["O", 0.8208, 0.4845, 0.6189], ["O", 0.4151, 0.1681, 0.5919], ["O", 0.4928, 0.4217, 0.4722], ["Dy", 0.0567, 0.856, 0.5539], ["O", 0.041, 0.59, 0.7271], ["O", 0.2847, 0.2605, 0.4846], ["O", 0.6969, 0.4558, 0.952], ["Si", 0.8861, 0.549, 0.8626], ["O", 0.551, 0.0551, 0.8556], ["Si", 0.0835, 0.5248, 0.5898], ["Dy", 0.5248, 0.2961, 0.7868], ["Dy", 0.1411, 0.2207, 0.6872], ["O", 0.8683, 0.2569, 0.5389], ["O", 0.3682, 0.2566, 0.8283], ["Dy", 0.7402, 0.7836, 0.9184], ["O", 0.3069, 0.5586, 0.9553], ["O", 0.6131, 0.6228, 0.4582], ["O", 0.1709, 0.2234, 0.6176], ["Dy", 0.4621, 0.2409, 0.5059], ["Si", 0.2738, 0.6184, 0.8452], ["O", 0.1802, 0.6307, 0.8829], ["Si", 0.8836, 0.0596, 0.8966], ["Si", 0.7601, 0.187, 0.517], ["O", 0.3949, 0.6728, 0.8711], ["O", 0.1476, 0.1463, 0.9911], ["O", 0.3535, 0.6742, 0.7089], ["O", 0.768, 0.6264, 0.7733], ["Si", 0.8467, 0.1675, 0.665], ["O", 0.634, 0.6363, 0.6299], ["O", 0.8748, 0.081, 0.9469], ["O", 0.8085, 0.948, 0.8802], ["Dy", 0.7171, 0.0146, 0.8219], ["Dy", 0.176, 0.149, 0.9214], ["O", 0.0999, 0.1295, 0.4546], ["O", 0.3742, 0.5474, 0.6368], ["Si", 0.7544, 0.4914, 0.7533], ["Dy", 0.2483, 0.7868, 0.9273], ["Dy", 0.2598, 0.0456, 0.6078], ["O", 0.3795, 0.21, 0.7402], ["O", 0.2513, 0.6793, 0.8008], ["Dy", 0.3631, 0.0449, 0.8355], ["O", 0.7643, 0.8182, 0.4804], ["O", 0.2635, 0.9102, 0.5597], ["Dy", 0.9335, 0.7498, 0.7832], ["Dy", 0.1291, 0.4918, 0.9283], ["O", 0.7354, 0.8371, 0.7925], ["O", 0.0962, 0.1424, 0.7441], ["O", 0.3469, 0.9814, 0.7577], ["Si", 0.867, 0.9118, 0.6924], ["O", 0.0083, 0.6277, 0.5667], ["O", 0.0347, 0.2941, 0.9439], ["O", 0.2334, 0.3362, 0.8962], ["O", 0.6243, 0.9932, 0.6358], ["Dy", 0.5188, 0.5787, 0.6884], ["O", 0.7275, 0.9411, 0.7091], ["O", 0.7505, 0.273, 0.4761], ["O", 0.7759, 0.0431, 0.5085], ["O", 0.5973, 0.3959, 0.6256], ["O", 0.0741, 0.516, 0.6411], ["O", 0.8359, 0.1828, 0.8755], ["O", 0.8827, 0.4212, 0.7533], ["Dy", 0.9093, 0.4782, 0.6797], ["Dy", 0.1882, 0.6275, 0.6822], ["O", 0.8524, 0.8333, 0.651], ["Si", 0.3729, 0.071, 0.7198], ["O", 0.0246, 0.9159, 0.4914], ["Dy", 0.9981, 0.199, 0.5845], ["Dy", 0.5104, 0.5433, 0.526], ["O", 0.0677, 0.0209, 0.5868], ["Dy", 0.8765, 0.4681, 0.5412], ["O", 0.0358, 0.3973, 0.5724], ["O", 0.5649, 0.72, 0.7433], ["Si", 0.0955, 0.9548, 0.8497], ["Si", 0.3478, 0.3441, 0.7183], ["Dy", 0.0867, 0.4659, 0.7795], ["O", 0.9397, 0.2773, 0.675], ["O", 0.332, 0.3122, 0.6706], ["O", 0.3395, 0.7613, 0.4763], ["O", 0.1294, 0.6285, 0.4563], ["O", 0.4167, 0.3897, 0.9858], ["O", 0.0928, 0.6951, 0.9607], ["Dy", 0.3304, 0.351, 0.6042], ["O", 0.7176, 0.5111, 0.7054], ["Si", 0.6799, 0.5073, 0.61]]}, "structure_after_r2scan": {"lattice_angstrom": [[11.229, 0.0, 0.0], [0.0, 11.229, 0.0], [0.0, 0.0, 32.168]], "sites_fractional": [["Ge", 0.0325, 0.9967, 0.4445], ["Ge", 0.2178, 0.2309, 0.4381], ["Ge", 0.0176, 0.5286, 0.4373], ["Ge", 0.243, 0.7238, 0.4361], ["Ge", 0.4957, 0.0261, 0.4339], ["Ge", 0.7207, 0.2278, 0.4268], ["Ge", 0.5319, 0.509, 0.4282], ["Ge", 0.7166, 0.7384, 0.4371], ["Ge", 0.3549, 0.1268, 0.39], ["Ge", 0.372, 0.6117, 0.3909], ["Ge", 0.8743, 0.0995, 0.3974], ["Ge", 0.8714, 0.6327, 0.3948], ["Si", 0.1205, 0.379, 0.3953], ["Si", 0.1367, 0.8733, 0.3946], ["Si", 0.6388, 0.3795, 0.3843], ["Si", 0.6135, 0.879, 0.394], ["Si", 0.2457, 0.9949, 0.3478], ["Si", 0.2448, 0.4911, 0.349], ["Si", 0.7455, 0.993, 0.3501], ["Si", 0.7592, 0.5077, 0.347], ["Ge", 0.9952, 0.2462, 0.3529], ["Ge", 0.002, 0.7565, 0.3508], ["Ge", 0.4964, 0.2512, 0.3488], ["Ge", 0.4957, 0.7493, 0.3498], ["Ge", 0.1264, 0.1236, 0.3054], ["Ge", 0.3736, 0.3764, 0.3054], ["Ge", 0.1264, 0.6236, 0.3054], ["Ge", 0.3736, 0.8764, 0.3054], ["Ge", 0.6264, 0.1236, 0.3054], ["Ge", 0.8736, 0.3764, 0.3054], ["Ge", 0.6264, 0.6236, 0.3054], ["Ge", 0.8736, 0.8764, 0.3054], ["Ge", 0.0014, 0.9986, 0.2608], ["Ge", 0.2486, 0.2514, 0.2608], ["Ge", 0.0014, 0.4986, 0.2608], ["Ge", 0.2486, 0.7514, 0.2608], ["Ge", 0.5014, 0.9986, 0.2608], ["Ge", 0.7486, 0.2514, 0.2608], ["Ge", 0.5014, 0.4986, 0.2608], ["Ge", 0.7486, 0.7514, 0.2608], ["Ge", 0.3736, 0.1236, 0.2172], ["Ge", 0.3736, 0.6236, 0.2172], ["Ge", 0.8736, 0.1236, 0.2172], ["Ge", 0.8736, 0.6236, 0.2172], ["Si", 0.1264, 0.3764, 0.2172], ["Si", 0.1264, 0.8764, 0.2172], ["Si", 0.6264, 0.3764, 0.2172], ["Si", 0.6264, 0.8764, 0.2172], ["Si", 0.2486, 0.9986, 0.1745], ["Si", 0.2486, 0.4986, 0.1745], ["Si", 0.7486, 0.9986, 0.1745], ["Si", 0.7486, 0.4986, 0.1745], ["Ge", 0.0014, 0.2514, 0.1745], ["Ge", 0.0014, 0.7514, 0.1745], ["Ge", 0.5014, 0.2514, 0.1745], ["Ge", 0.5014, 0.7514, 0.1745], ["Ge", 0.1264, 0.1236, 0.1309], ["Ge", 0.3736, 0.3764, 0.1309], ["Ge", 0.1264, 0.6236, 0.1309], ["Ge", 0.3736, 0.8764, 0.1309], ["Ge", 0.6264, 0.1236, 0.1309], ["Ge", 0.8736, 0.3764, 0.1309], ["Ge", 0.6264, 0.6236, 0.1309], ["Ge", 0.8736, 0.8764, 0.1309], ["Ge", 0.9953, 0.0029, 0.0877], ["Ge", 0.252, 0.2507, 0.0847], ["Ge", 0.0023, 0.5039, 0.0835], ["Ge", 0.2503, 0.7512, 0.0861], ["Ge", 0.5066, 0.9945, 0.085], ["Ge", 0.7555, 0.2426, 0.0864], ["Ge", 0.5037, 0.5007, 0.088], ["Ge", 0.7466, 0.7503, 0.0847], ["Ge", 0.3704, 0.1114, 0.0411], ["Ge", 0.3959, 0.6415, 0.0437], ["Ge", 0.8773, 0.1199, 0.0377], ["Ge", 0.8633, 0.6195, 0.0377], ["Si", 0.1448, 0.3935, 0.0399], ["Si", 0.1173, 0.878, 0.0467], ["Si", 0.6272, 0.3692, 0.048], ["Si", 0.6479, 0.8917, 0.04], ["Si", 0.2069, 0.0184, 0.0033], ["Si", 0.3123, 0.4926, 0.0026], ["Si", 0.7974, 0.9834, 0.9832], ["Si", 0.7557, 0.4595, 0.0006], ["Ge", 0.0124, 0.2664, 0.0016], ["Ge", 0.9941, 0.7608, 0.0001], ["Ge", 0.5003, 0.2516, 0.0043], ["Ge", 0.5162, 0.7751, 0.9947], ["Si", 0.3337, 0.3638, 0.863], ["O", 0.9753, 0.5737, 0.8232], ["O", 0.5544, 0.1966, 0.9576], ["O", 0.8476, 0.8632, 0.5592], ["O", 0.6681, 0.4201, 0.7849], ["Si", 0.3098, 0.6357, 0.5983], ["O", 0.8087, 0.4287, 0.8576], ["O", 0.4428, 0.388, 0.5513], ["Dy", 0.3704, 0.787, 0.7623], ["O", 0.8113, 0.6729, 0.8701], ["Dy", 0.7136, 0.8193, 0.6095], ["O", 0.0216, 0.0395, 0.8906], ["Dy", 0.5067, 0.5092, 0.9362], ["O", 0.5965, 0.6803, 0.9584], ["O", 0.6796, 0.5218, 0.5592], ["O", 0.4325, 0.8599, 0.8232], ["O", 0.915, 0.0418, 0.6829], ["O", 0.2782, 0.4762, 0.8338], ["O", 0.6359, 0.1971, 0.5452], ["O", 0.5808, 0.1615, 0.4431], ["Dy", 0.6063, 0.2011, 0.6107], ["Si", 0.0407, 0.1471, 0.7905], ["Dy", 0.4162, 0.8644, 0.5254], ["Dy", 0.8434, 0.3445, 0.921], ["O", 0.4069, 0.6798, 0.5643], ["O", 0.217, 0.7299, 0.6186], ["O", 0.0053, 0.8691, 0.8307], ["O", 0.9366, 0.4835, 0.4802], ["O", 0.4515, 0.022, 0.4866], ["O", 0.8223, 0.1696, 0.6186], ["O", 0.8674, 0.3706, 0.9913], ["O", 0.2116, 0.9074, 0.8716], ["O", 0.9495, 0.5115, 0.9069], ["O", 0.9041, 0.1026, 0.7986], ["O", 0.2247, 0.5279, 0.5768], ["Si", 0.6409, 0.0247, 0.6857], ["O", 0.1989, 0.9615, 0.9571], ["O", 0.033, 0.2893, 0.8042], ["Dy", 0.5153, 0.0292, 0.9236], ["O", 0.6241, 0.8725, 0.5452], ["Si", 0.7532, 0.9005, 0.5226], ["O", 0.5728, 0.8258, 0.8876], ["O", 0.5107, 0.0373, 0.706], ["O", 0.9406, 0.8434, 0.7315], ["O", 0.1352, 0.0737, 0.823], ["O", 0.2822, 0.0696, 0.6826], ["Dy", 0.8254, 0.2899, 0.8088], ["O", 0.4177, 0.8524, 0.9599], ["O", 0.4547, 0.4297, 0.7349], ["O", 0.3418, 0.0949, 0.9018], ["O", 0.4577, 0.4146, 0.8815], ["Si", 0.649, 0.7212, 0.7821], ["O", 0.5709, 0.6746, 0.8219], ["O", 0.6794, 0.9535, 0.955], ["O", 0.2128, 0.3729, 0.735], ["O", 0.8783, 0.857, 0.9734], ["O", 0.7068, 0.1593, 0.6859], ["Si", 0.4957, 0.7632, 0.8525], ["O", 0.665, 0.184, 0.7936], ["O", 0.8182, 0.4804, 0.6202], ["O", 0.4163, 0.1711, 0.597], ["O", 0.4973, 0.4243, 0.4726], ["Dy", 0.0636, 0.8607, 0.5539], ["O", 0.0432, 0.577, 0.7229], ["O", 0.29, 0.2608, 0.4843], ["O", 0.6943, 0.4574, 0.9535], ["Si", 0.8856, 0.5527, 0.863], ["O", 0.5457, 0.0576, 0.857], ["Si", 0.0806, 0.5192, 0.5889], ["Dy", 0.521, 0.3014, 0.7897], ["Dy", 0.1425, 0.2214, 0.6895], ["O", 0.8671, 0.2526, 0.5409], ["O", 0.3629, 0.2572, 0.8302], ["Dy", 0.7381, 0.7858, 0.9187], ["O", 0.3036, 0.5603, 0.9566], ["O", 0.6129, 0.6262, 0.4585], ["O", 0.1718, 0.2246, 0.6193], ["Dy", 0.4685, 0.246, 0.5037], ["Si", 0.2699, 0.6196, 0.8463], ["O", 0.1767, 0.6314, 0.8841], ["Si", 0.8766, 0.0635, 0.8989], ["Si", 0.7586, 0.1845, 0.5186], ["O", 0.3903, 0.6755, 0.8724], ["O", 0.1459, 0.1488, 0.992], ["O", 0.3455, 0.6753, 0.709], ["O", 0.7605, 0.6285, 0.7731], ["Si", 0.8471, 0.1624, 0.6678], ["O", 0.6328, 0.6354, 0.631], ["O", 0.8646, 0.0828, 0.949], ["O", 0.803, 0.9525, 0.8811], ["Dy", 0.7099, 0.0173, 0.8236], ["Dy", 0.1715, 0.1509, 0.9227], ["O", 0.0996, 0.1365, 0.4549], ["O", 0.3669, 0.5549, 0.6363], ["Si", 0.7503, 0.4924, 0.7536], ["Dy", 0.2462, 0.7887, 0.9285], ["Dy", 0.2621, 0.0487, 0.6095], ["O", 0.3897, 0.2102, 0.7404], ["O", 0.2484, 0.6816, 0.802], ["Dy", 0.3582, 0.0472, 0.837], ["O", 0.7683, 0.815, 0.4819], ["O", 0.2685, 0.9191, 0.5596], ["Dy", 0.9187, 0.7545, 0.7898], ["Dy", 0.1261, 0.4939, 0.9298], ["O", 0.7256, 0.8381, 0.7942], ["O", 0.0945, 0.1346, 0.7451], ["O", 0.3451, 0.9843, 0.7593], ["Si", 0.8662, 0.9055, 0.6953], ["O", 0.0003, 0.6187, 0.5666], ["O", 0.0313, 0.2975, 0.9448], ["O", 0.2306, 0.3392, 0.8979], ["O", 0.6287, 0.9884, 0.637], ["Dy", 0.5128, 0.5793, 0.6886], ["O", 0.7265, 0.9355, 0.7111], ["O", 0.747, 0.2737, 0.4786], ["O", 0.7742, 0.0417, 0.5089], ["O", 0.5935, 0.3966, 0.6268], ["O", 0.075, 0.5108, 0.6402], ["O", 0.832, 0.1867, 0.877], ["O", 0.8798, 0.4249, 0.7545], ["Dy", 0.9092, 0.4742, 0.6802], ["Dy", 0.1822, 0.6362, 0.6789], ["O", 0.8539, 0.8267, 0.6538], ["Si", 0.3756, 0.0712, 0.7211], ["O", 0.0284, 0.9245, 0.4925], ["Dy", 0.9971, 0.1968, 0.5866], ["Dy", 0.5107, 0.545, 0.5265], ["O", 0.0705, 0.0201, 0.5893], ["Dy", 0.8746, 0.463, 0.5403], ["O", 0.0349, 0.3912, 0.5718], ["O", 0.5573, 0.7217, 0.7434], ["Si", 0.0902, 0.9602, 0.8525], ["Si", 0.3485, 0.3445, 0.7201], ["Dy", 0.0823, 0.4667, 0.778], ["O", 0.9393, 0.2728, 0.6784], ["O", 0.3332, 0.3207, 0.6719], ["O", 0.3356, 0.762, 0.4778], ["O", 0.1259, 0.6329, 0.4568], ["O", 0.4153, 0.3927, 0.987], ["O", 0.0899, 0.6998, 0.9614], ["Dy", 0.3301, 0.3528, 0.6051], ["O", 0.7128, 0.5088, 0.7058], ["Si", 0.6784, 0.5064, 0.6109]]}, "definitions": "The barrier for holes is the channel's valence edge less the insulator's, and that for electrons is the insulator's conduction edge less the channel's. By our own rule, the glass's valence edge passes over one filled level for every 20 anions, which in oxides usually puts it 0.2 to 0.7 eV under the highest, and with nitrogen can put it further. Its conduction edge passes over up to as many empty levels that are spread over fewer than ten atoms.", "run_times": ["r²SCAN and HSE06 on the channel's crystal in our DFT code (8 atoms): 227 s on 16 vCPUs (AMD EPYC).", "melt, quench and vibrations of the glass with PET-MAD, 6 runs (108 atoms): 1,056 to 2,107 s each on 4 vCPUs (AMD EPYC, Intel Xeon).", "r²SCAN relaxation of the glass in our DFT code, 6 runs (108 atoms): 201 to 553 s each on 16 vCPUs (AMD EPYC, Intel Xeon).", "levels of the glass in our DFT code, once with HSE06 and twice with dielectric-dependent PBE0, 6 runs (108 atoms): 202 to 467 s each on 16 vCPUs (AMD EPYC, Intel Xeon).", "melt and quench of the insulator on the channel with PET-MAD, 10 runs (231 atoms): 1,111 to 1,419 s each on 16 vCPUs (AMD EPYC, Intel Xeon).", "r²SCAN relaxation of the stack in our DFT code, 10 runs (231 atoms): 155 to 488 s each on 16 vCPUs (AMD EPYC, Intel Xeon)."]}